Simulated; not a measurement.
{"formula": "Ca2MgP2", "space_group": "Cmc2_1", "property": "infrared spectrum", "method": {"name": "r²SCAN, from the harmonic vibrations at Γ and the Born charges", "program": "dft", "known_error": "In our tests of r²SCAN on 200 measured infrared and Raman lines of 41 crystals, half of the frequencies were within 1.6% and nine in ten within 7%, soft ones worst, but no intensity was compared with a measurement."}, "notes": ["By symmetry, the optical modes are 5A2, seen in Raman spectra alone; and 9A1 + 4B1 + 9B2, seen in both Raman and infrared spectra.", "Only a few kinds of bond are examined in naming a mode's motion, so it may also stretch others.", "The lines are at their harmonic, transverse frequencies. Stability away from Γ wasn't calculated. Intensities are areas, averaged over directions and for a mole of the formula as it's written. A relative one has the largest as 100, and is null where symmetry forbids the line. Brackets give the direction of the field that is absorbed. Only the main shares of the kinetic energy are given.", "The remaining notes are on the crystal's structure and ground state.", "The gap in r²SCAN is typically 20 to 30% too narrow, by our tests."], "structure": {"cell": {"a": 4.175, "b": 15.83, "c": 7.132}, "sites": [["Ca", "4a", 0, 0.0371, 0], ["Ca", "4a", 0, 0.2021, 0.3394], ["Mg", "4a", 0, 0.4029, 0.1541], ["P", "4a", 0, 0.1757, 0.7454], ["P", "4a", 0, 0.44, 0.7952]], "relaxed_in": "r²SCAN", "starting_structure": "a calculated one, made by putting other elements into a structure from the Materials Project or the Crystallography Open Database and relaxing it with the learned potential PET-OMat"}, "values": {"infrared_active_lines": 22, "strongest_line_cm-1": 225, "its_intensity_km_per_mol": 591, "total_intensity_km_per_mol": 2843, "highest_polar_longitudinal_frequency_cm-1": 407, "lines": [{"frequency_cm-1": 127, "symmetry": "A1 (∥ c)", "relative_intensity": 6, "raman_active": true, "kinetic_energy": "Ca 58%, P 28%"}, {"frequency_cm-1": 131, "symmetry": "A2", "relative_intensity": null, "raman_active": true, "kinetic_energy": "Ca 87%"}, {"frequency_cm-1": 133, "symmetry": "B1 (∥ a)", "relative_intensity": 5, "raman_active": true, "kinetic_energy": "Ca 89%"}, {"frequency_cm-1": 133, "symmetry": "B2 (∥ b)", "relative_intensity": 0, "raman_active": true, "kinetic_energy": "Ca 72%, Mg 16%"}, {"frequency_cm-1": 135, "symmetry": "A1 (∥ c)", "relative_intensity": 0, "raman_active": true, "kinetic_energy": "Ca 73%, P 23%"}, {"frequency_cm-1": 163, "symmetry": "A1 (∥ c)", "relative_intensity": 0, "raman_active": true, "kinetic_energy": "Ca 80%, P 17%"}, {"frequency_cm-1": 165, "symmetry": "A2", "relative_intensity": null, "raman_active": true, "kinetic_energy": "Ca 94%"}, {"frequency_cm-1": 171, "symmetry": "B2 (∥ b)", "relative_intensity": 16, "raman_active": true, "kinetic_energy": "P 53%, Ca 31%, Mg 17%"}, {"frequency_cm-1": 184, "symmetry": "A2", "relative_intensity": null, "raman_active": true, "kinetic_energy": "P 52%, Mg 35%"}, {"frequency_cm-1": 194, "symmetry": "B2 (∥ b)", "relative_intensity": 12, "raman_active": true, "kinetic_energy": "Ca 69%, Mg 22%"}, {"frequency_cm-1": 198, "symmetry": "A2", "relative_intensity": null, "raman_active": true, "kinetic_energy": "P 94%"}, {"frequency_cm-1": 203, "symmetry": "A1 (∥ c)", "relative_intensity": 5, "raman_active": true, "kinetic_energy": "Mg 50%, Ca 30%, P 20%"}, {"frequency_cm-1": 207, "symmetry": "B2 (∥ b)", "relative_intensity": 51, "raman_active": true, "kinetic_energy": "Ca 59%, P 33%"}, {"frequency_cm-1": 210, "symmetry": "B1 (∥ a)", "relative_intensity": 2, "raman_active": true, "kinetic_energy": "P 57%, Mg 26%, Ca 18%"}, {"frequency_cm-1": 213, "symmetry": "A1 (∥ c)", "relative_intensity": 2, "raman_active": true, "kinetic_energy": "P 52%, Ca 41%"}, {"frequency_cm-1": 222, "symmetry": "A1 (∥ c)", "relative_intensity": 57, "raman_active": true, "kinetic_energy": "Ca 50%, P 46%"}, {"frequency_cm-1": 225, "symmetry": "B1 (∥ a)", "relative_intensity": 100, "raman_active": true, "kinetic_energy": "P 55%, Ca 44%"}, {"frequency_cm-1": 248, "symmetry": "B2 (∥ b)", "relative_intensity": 39, "raman_active": true, "kinetic_energy": "P 69%, Ca 26%"}, {"frequency_cm-1": 249, "symmetry": "B2 (∥ b)", "relative_intensity": 0, "raman_active": true, "kinetic_energy": "P 50%, Ca 46%"}, {"frequency_cm-1": 250, "symmetry": "A1 (∥ c)", "relative_intensity": 33, "raman_active": true, "kinetic_energy": "P 74%, Mg 20%"}, {"frequency_cm-1": 270, "symmetry": "A1 (∥ c)", "relative_intensity": 39, "raman_active": true, "kinetic_energy": "P 71%, Mg 25%", "motion": "stretches Mg–P"}, {"frequency_cm-1": 289, "symmetry": "B2 (∥ b)", "relative_intensity": 4, "raman_active": true, "kinetic_energy": "P 82%"}, {"frequency_cm-1": 302, "symmetry": "B2 (∥ b)", "relative_intensity": 0, "raman_active": true, "kinetic_energy": "Ca 40%, Mg 32%, P 28%"}, {"frequency_cm-1": 321, "symmetry": "B2 (∥ b)", "relative_intensity": 35, "raman_active": true, "kinetic_energy": "Mg 69%, P 26%", "motion": "stretches Mg–P"}, {"frequency_cm-1": 345, "symmetry": "A1 (∥ c)", "relative_intensity": 6, "raman_active": true, "kinetic_energy": "Mg 57%, P 32%", "motion": "stretches Mg–P"}, {"frequency_cm-1": 361, "symmetry": "B1 (∥ a)", "relative_intensity": 67, "raman_active": true, "kinetic_energy": "Mg 59%, P 40%", "motion": "stretches Mg–P"}, {"frequency_cm-1": 362, "symmetry": "A2", "relative_intensity": null, "raman_active": true, "kinetic_energy": "Mg 58%, P 41%", "motion": "stretches Mg–P"}]}, "ground_state": {"method": "r²SCAN", "program": "dft", "energy_above_hull_meV_per_atom": 0, "magnetic_order": "none"}, "notes_on_the_results": {"notes": ["The Born charges, as means over directions and each element's atoms, are 2.22 for Ca, 1.66 for Mg and −3.05 for P. A line's dipole needn't follow from the mean Born charges, since their principal values run from 1.63 to 2.90 for Ca."]}, "run_times": {"this_property": ["r²SCAN DFPT Γ-point phonons, permittivity and Born charges with their ground state (10 atoms, 60 k-points, further k-points of its own for the field's response): 31 s on 16 vCPUs (AMD EPYC)."]}}